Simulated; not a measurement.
{"formula": "Ca2Ag3Cl8", "space_group": "C2/m", "property": "electric field gradients and quadrupole couplings", "method": {"name": "r²SCAN+rVV10", "program": "dft", "known_error": "In our tests on 74 crystals, none a known magnet or with a U, 83 quadrupole couplings lay typically 10% from the measured ones, but small ones can be far off, and in four salts with nearly degenerate d orbitals Fe's Mössbauer splittings were mostly 1.6 to 3 times too large."}, "notes": ["The gradients are for atoms at rest. Vzz is the tensor's principal value of largest size. A coupling is the size of eQVzz/h, for the isotope's tabulated quadrupole moment Q (Stone, IAEA, INDC(NDS)-0833, 2021). A site's number counts its element's sites in the structure's order.", "The gradients are those of the magnetic state, whose order, uneven filling of the orbitals or slight distortion can give a site a gradient or an asymmetry that the structure's symmetry forbids. Where it makes a site's atoms differ, the largest is given. An NQR line leaves out the hyperfine field of that order, which would split it.", "The remaining notes are on the crystal's structure and ground state.", "r²SCAN+rVV10 can choose the wrong magnetic order, or give one to a crystal that really has none."], "caution": "Some of these results are doubtful; see the notes after them.", "values": {"sites": {"Ag1": {"Vzz_1e21_V_per_m2": -0.48, "asymmetry": 0.48}, "Ag2": {"Vzz_1e21_V_per_m2": -4.1, "asymmetry": 0.85}, "Ca": {"Vzz_1e21_V_per_m2": -0.86, "asymmetry": 0.98, "isotope": "43Ca", "quadrupole_coupling_size_MHz": 0.849, "highest_NQR_line_MHz": 0.163}, "Cl1": {"Vzz_1e21_V_per_m2": -6.16, "asymmetry": 0.98, "isotope": "35Cl", "quadrupole_coupling_size_MHz": 12.2, "highest_NQR_line_MHz": 7.0}, "Cl2": {"Vzz_1e21_V_per_m2": 13.6, "asymmetry": 0.62, "Vzz_axis": "along b", "isotope": "35Cl", "quadrupole_coupling_size_MHz": 26.8, "highest_NQR_line_MHz": 14.3}, "Cl3": {"Vzz_1e21_V_per_m2": -4.47, "asymmetry": 0.48, "Vzz_axis": "at 65° to its shortest bond (to Ca)", "isotope": "35Cl", "quadrupole_coupling_size_MHz": 8.83, "highest_NQR_line_MHz": 4.58}}}, "structure": {"cell": {"a": 12.774, "b": 7.885, "c": 6.508, "beta": 94.02}, "sites": [["Ag", "2a", 0, 0, 0], ["Ag", "4h", 0, 0.2468, 0.5], ["Ca", "4i", 0.2667, 0, -0.0003], ["Cl", "4i", 0.1145, 0, 0.6598], ["Cl", "4i", 0.3937, 0, 0.3478], ["Cl", "8j", 0.1381, 0.2342, 0.1644]], "relaxed_in": "r²SCAN+rVV10", "starting_structure": "a calculated one from the Alexandria database"}, "ground_state": {"method": "r²SCAN+rVV10", "program": "dft", "energy_above_hull_meV_per_atom": 61, "magnetic_order": "antiferromagnetic"}, "notes_on_the_results": {"notes": ["By Löwdin's projections, Cl1's p orbital along the axis of Vzz holds 1.90 electrons, and the two across it 1.81 each on average; Cl2's p orbital along the axis of Vzz holds 1.71 electrons, and the two across it 1.90 each on average; Cl3's p orbital along the axis of Vzz holds 1.90 electrons, and the two across it 1.84 each on average. These counts move charge from anions to cations, so they compare only between sites with like neighbours, and to about 0.03 electron. In our tests an imbalance of under 0.2 electron followed the gradient poorly.", "Where the asymmetry is near 1, Vzz's sign and axis say little.", "The remaining notes are on the crystal's structure and ground state.", "In r²SCAN+rVV10, a gap as narrow as this crystal's is often half the real one, or less."]}, "run_times": {"this_property": ["r²SCAN+rVV10 single point with electric field gradients (26 atoms, 192 k-points, spin-polarised): 3.9 min on 16 vCPUs (Intel Xeon).", "r²SCAN+rVV10 single point (26 atoms, 192 k-points, spin-polarised): 5.7 min on 16 vCPUs (Intel Xeon).", "Together these used 2.6 vCPU-hours."]}}